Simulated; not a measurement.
{"material": "amorphous Ge₂₄As₁₀Te₅₈Se₈", "nominal_atomic_percent": {"As": 10.0, "Ge": 24.0, "Se": 8.0, "Te": 58.0}, "how_its_cells_were_made": "A learned potential (a NEP) cooled 6 melts of about 100 atoms (starting temperature 1200 K) at 0.7 K/ps, under 0.3 GPa, and another, PET-MAD, annealed them. VASP, in r²SCAN+rVV10 without spin, then relaxed each glass's atoms and volume at 0 K. The melts were cooled under a load, which was chosen to bring six trial glasses near their measured densities. So fast a quench leaves more disorder than a real glass has, and the composition may really crystallise or unmix.", "cells": 6, "density": {"method": "The volume that VASP's r²SCAN+rVV10 gave after the learned potential's quench.", "known_error": "It was about 4% under the measured density in 32 chalcogenide glasses and films.", "g_per_cm3": 5.25}, "thermal_conductivity": {"method": "Calculated by the harmonic theory of Allen and Feldman, in r²SCAN+rVV10 without spin, by our plane-wave PAW DFT code. That relaxed each cell's atoms again at its volume, to 0.003 eV/Å, and found its force constants by perturbation theory, at 300 eV and Γ. They were interpolated to 4×4×4 wavevectors, with the long-ranged forces of the Born charges. Those forces are left out in cells 1, 2, 4 and 5, where the filled and empty levels at that k-point, which may be a defect's, lie within 0.5 eV, and the levels there are smeared by 0.05 eV. A mode's diffusivity sums its couplings to the others by the heat flux, and we gave that sum's delta function a Gaussian's standard deviation of 0.3 to 0.31 meV, which is four spacings of the lower half of the modes. The modes have Bose–Einstein statistics, and the structure is frozen at every temperature. Anharmonicity, the long free paths of sound waves, any electrons' heat and a film's interfaces are left out.", "known_error": "It usually reads low, and it failed its check on changes. For about 35 chalcogenide glasses and films at room temperature, it gave a median of about 0.75 of the measured value, and 0.6 to 1.15 for eight in ten. Most bulk selenides read about 0.7, as did Ge₂Sb₂Te₅, the best-measured film, while one laboratory's films and two Te-rich glasses mostly read high. It followed the changes among bulk Ge–Ga–Se glasses, but among like tellurides it did worse than assuming none. Other temperatures are unchecked, and many such glasses soften or crystallise below 600 K.", "numerical_tests": "In tests on about ten chalcogenide cells, another k-point moved the value at 300 K by up to 4%, and the recommended 500 eV by about 1% at most. Leaving out the Born charges' forces lowered it by 2 to 6%. VASP's force constants, with our own sum, gave 7% more in one cell. Twice the atoms moved GeSe₂'s by −1 ± 3%.", "cautions": ["Some of these results are doubtful; see the notes after them."], "at_300_k_w_per_m_k": 0.124, "its_standard_error_over_the_cells": 0.002, "by_cell_at_300_k_w_per_m_k": {"1": 0.121, "2": 0.121, "3": 0.124, "4": 0.131, "5": 0.126, "6": 0.122}, "thermal_diffusivity_at_300_k_mm2_per_s": 0.103, "by_temperature_w_per_m_k": {"100 K": 0.117, "150 K": 0.121, "200 K": 0.123, "250 K": 0.124, "300 K": 0.124, "400 K": 0.125, "500 K": 0.125, "600 K": 0.125}, "notes_on_the_results": {"cautions": ["In cell 4, some interpolated modes away from Γ are imaginary, and are left out."]}}, "minimum_thermal_conductivity": {"method": "Cahill and Pohl's formula, for comparison, with the speeds of sound from Voigt's averages of VASP's r²SCAN+rVV10 elastic constants. For those a learned potential proposed how the ions follow a strain.", "known_error": "It reads high. For about 35 chalcogenides, the value at 300 K was a median 1.3 times the measured one, and 1.1 to 2.1 for eight in ten. Such cells' Young's moduli average about 14% under the measured ones, so the speeds are probably a little low.", "longitudinal_and_transverse_speeds_km_per_s": [2.21, 1.2], "at_300_k_w_per_m_k": 0.24, "at_high_temperature_w_per_m_k": 0.25}, "thermodynamics": {"method": "Our harmonic sums over the same r²SCAN+rVV10 modes of our DFT code, at constant volume.", "known_error": "They weren't checked against measurements. They leave out anharmonicity, expansion, the glass transition and the configurational entropy.", "heat_capacity_j_per_g_k": {"100 K": 0.183, "150 K": 0.208, "200 K": 0.22, "250 K": 0.226, "300 K": 0.229, "400 K": 0.232, "500 K": 0.234, "600 K": 0.235}, "vibrational_entropy_at_300_k_j_per_k_and_mole_of_atoms": 46.2, "zero_point_energy_mev_per_atom": 21.5}, "vibrations": {"method": "Our sums over the same harmonic r²SCAN+rVV10 modes and Allen–Feldman diffusivities of our DFT code, with the cells pooled. A participation ratio is 1 where all atoms share a mode's energy equally.", "known_error": "They weren't checked against measurements. In four cells of various glasses, VASP's wavenumbers agreed within about 5 cm⁻¹ (root mean square). So small a cell describes the lowest band poorly, and overstates a localised mode's participation ratio.", "columns": ["per cent of the modes", "their mean diffusivity in mm²/s", "per cent of the conductivity at 300 K", "their mean participation ratio at Γ", "per cent of the infrared intensity at Γ, by the Born charges of cells 3 and 6"], "by_wavenumber_per_cm": {"0 to 20": [3.3, 0.435, 14.5, 0.36, 0.5], "20 to 40": [11.1, 0.254, 28.3, 0.44, 3.4], "40 to 60": [14.5, 0.176, 25.5, 0.44, 6.9], "60 to 80": [14.9, 0.12, 17.7, 0.43, 8.4], "80 to 100": [10.3, 0.073, 7.4, 0.33, 5.7], "100 to 120": [4.7, 0.031, 1.4, 0.18, 3.0], "120 to 140": [5.4, 0.019, 1.0, 0.12, 9.9], "140 to 160": [5.2, 0.017, 0.9, 0.11, 8.7], "160 to 180": [5.6, 0.013, 0.7, 0.09, 6.4], "180 to 200": [6.5, 0.015, 0.9, 0.09, 12.9], "200 to 220": [6.3, 0.014, 0.8, 0.08, 12.6], "220 to 240": [5.9, 0.012, 0.6, 0.08, 12.4], "240 to 260": [3.7, 0.006, 0.2, 0.06, 5.9], "260 to 280": [1.9, 0.004, 0.1, 0.04, 2.4], "280 to 300": [0.6, 0.003, 0.0, 0.04, 0.9]}}, "run_times": ["r²SCAN+rVV10 relaxation, perturbation theory and Allen–Feldman sums in our DFT code, 4 runs (100 atoms): 2,550 to 2,770 s each on 16 vCPUs (AMD EPYC).", "r²SCAN+rVV10 relaxation, perturbation theory with a field and Allen–Feldman sums in our DFT code, 2 runs (100 atoms): 2,843 to 3,079 s each on 16 vCPUs (AMD EPYC)."]}